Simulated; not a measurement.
{"property": "binding energies and charge levels of a defect pair", "host": "crystalline InGaZnO₄, with Ga and Zn ordered in rows", "formula": "InGaZnO4", "space_group": "P2/m", "defect": "Mg on a site of Zn next to Zn on a site of Ga", "symbol": "Mg_Zn–Zn_Ga", "method": "The defects' values and the gaps are calculated by DFT, and not measured. The main ones are the hybrid HSE06's, with PBE0's and r²SCAN's beside them where those were obtained. The program is the DFT code, a plane-wave PAW code, at 420 eV, with one mean-value k-point in each supercell. In every functional the cell is held at r²SCAN's lattice, and the host's sites and the distances between them are r²SCAN's. At each charge r²SCAN relaxed many starts in the small cell (sites, bonds made or broken, spins and random moves), and the best of those in the main cell. HSE06 then relaxed the best few at the charges that might be stable, with further starts where a carrier might settle on one atom. PBE0, whose gap is wider, relaxed HSE06's lowest states again. Charged cells have Kumagai and Oba's correction (Phys. Rev. B 89, 195205), by our own code, with the static permittivity. Band edges are the perfect crystal's in the same functional, a hybrid's from a coarse mesh plus r²SCAN's change to a fine one, and they aren't shifted to the measured gap. As a check of the size, r²SCAN's lowest structures were relaxed again in the large cell. There is no spin–orbit coupling, dispersion term or vibrational energy. Each run's spin is collinear and fixed. Open shells with no net spin were tried only on dangling bonds in a covalent crystal, or where some moments had turned over by themselves. Holes on separate anions were mostly tried only with parallel spins, so their net spin is undecided.", "known_error": "Against 60 measured levels of pairs, most of them in Si and none a deep one in an oxide, this method's HSE06 missed by 0.09 eV on average and by at most 0.42, so close levels or spins may be in the wrong order, and 14 of the 60 came out metastable or at or beyond a band's edge. Against 18 measured binding energies HSE06 missed by 0.21 eV on average and by at most 0.74, nearly always binding too strongly. Other functionals' values weren't checked against measurements. Levels in wide-gap oxides and nitrides are probably less sure, since they move with the share of exact exchange. The large cell moved about 95% of r²SCAN's levels and bindings by 0.09 eV or less, though it tends to move a layered host's further. Searching 61 defects again, with three times the random moves, found a lower state in HSE06 for 5 of them, by 0.2 to 0.5 eV, and at 7 of 183 stable charges.", "definitions": "The two parts are nearest neighbours of their kinds of site, and an interstitial lies beside its partner or on an atom beside it. A binding energy is the separate parts' energy less the pair's, so it's positive where they attract. At a fixed charge the parts share it in the cheapest way that their counted states allow, which may leave a hole (h⁺) or an electron (e⁻) to the crystal. At a given Fermi level each has its own stable charge, and electrons come and go at that level. A neutral defect is the lowest of its neutral state and its charged ones with their carriers given to the crystal, at the band's edge or self-trapped. Each charge has the lowest sites, shape and spin that were found for it, so a level may join states on unlike sites. Levels are thermodynamic. Stable charges, structures and unlabelled values are HSE06's. A level at or just beyond an edge is of a localised state, and may lie inside the real gap, above all where HSE06's is too narrow. Another functional's values are for the same charges, from its own valence band, and may lie outside its own gap. They're left out where no such state was obtained in it, or its lowest isn't counted. A state isn't counted if a carrier has over 30% of its weight spread on the far half of the atoms, so shallow, hydrogen-like levels are missing, and such a donor or acceptor shows as charged across the gap. Nor is one in which the host breaks down at an extreme charge, by joining its anions with more holes than the parts bring or by further atoms leaving their sites, though most that have a milder charge's shape do count, as do most pairs with v_O at +2. Such states weren't searched in full. A state's energy is its cell's less the perfect cell's, with its electrons exchanged at the valence band's top and no reservoir for its atoms. Its nearest atoms are in Å from its middle. An atom's moment is the spin in its share of the cell, which can be a neighbour's dangling bond's. A small v is a vacancy.", "notes_with_values_in_HSE06_unless_they_name_another_method": [], "band_gap_eV": {"HSE06": 2.98, "PBE0": 3.68, "r2SCAN": 1.78}, "binding_energies": {"at_fixed_charge": [{"reaction": "Mg_Zn(0) + Zn_Ga(0) → Mg_Zn–Zn_Ga(0)", "binding_eV": {"HSE06": 0.04, "PBE0": 0.04, "r2SCAN": 0.02, "r2SCAN_in_the_large_cell": 0.02}}, {"reaction": "Mg_Zn(0) + Zn_Ga(-1) → Mg_Zn–Zn_Ga(-1)", "binding_eV": {"HSE06": 0.04, "PBE0": 0.04, "r2SCAN": 0.04, "r2SCAN_in_the_large_cell": 0.04}}], "by_fermi_level_in_HSE06": [{"fermi_level": "the valence band's top", "reaction": "Mg_Zn(0) + Zn_Ga(+1) + e⁻ → Mg_Zn–Zn_Ga(0)", "binding_eV": {"HSE06": -0.01}}, {"fermi_level": "mid-gap", "reaction": "Mg_Zn(0) + Zn_Ga(-1) → Mg_Zn–Zn_Ga(-1)", "binding_eV": {"HSE06": 0.04}}, {"fermi_level": "the conduction band's bottom", "reaction": "Mg_Zn(0) + Zn_Ga(-1) → Mg_Zn–Zn_Ga(-1)", "binding_eV": {"HSE06": 0.04}}], "between_neutral_defects_in_HSE06": {"binding_eV": {"HSE06": 0.04}, "with_their_carriers_in_the_crystal": []}}, "stable_charges_in_HSE06": [0, -1], "charge_transition_levels": [{"transition": "(0/-1)", "above_valence_band_eV": {"HSE06": 0.61, "PBE0": 1.0, "r2SCAN": 0.19, "r2SCAN_in_the_large_cell": 0.18}, "below_conduction_band_in_HSE06_eV": 2.37}], "parts_alone": {"Mg_Zn": {"stable_charges_in_HSE06": [0], "charge_transition_levels": []}, "Zn_Ga": {"stable_charges_in_HSE06": [1, 0, -1], "charge_transition_levels": [{"transition": "(+1/0)", "above_valence_band_eV": {"HSE06": 0.05, "PBE0": 0.43, "r2SCAN": -0.11}, "below_conduction_band_in_HSE06_eV": 2.93}, {"transition": "(0/-1)", "above_valence_band_eV": {"HSE06": 0.61, "PBE0": 1.0, "r2SCAN": 0.21, "r2SCAN_in_the_large_cell": 0.2}, "below_conduction_band_in_HSE06_eV": 2.37}]}}, "states": [{"method": "HSE06", "charge": 2, "stable_for_fermi_levels_eV": null, "net_spin_μB": 3, "structure": "One Mg lies on a 5-fold site of Zn, with 5 O at 1.95 to 2.21 Å. One Zn lies on a 5-fold site of Ga, with 5 O at 1.95 to 2.14 Å. Those two atoms are 3.42 Å apart. Its largest moments, in μB, are 0.84 on O, 0.72 on O and 0.71 on O.", "energy_eV": {"HSE06": 1860.237}, "of_which_Kumagai_Oba_correction_eV": 0.46}, {"method": "HSE06", "charge": 1, "stable_for_fermi_levels_eV": null, "net_spin_μB": 2, "structure": "One Mg lies on a 5-fold site of Zn, with 5 O at 1.95 to 2.25 Å. One Zn lies on a 5-fold site of Ga, with 5 O at 1.92 to 2.18 Å. Those two atoms are 3.26 Å apart. Its largest moments, in μB, are 0.74 on O and 0.74 on O.", "energy_eV": {"HSE06": 1860.151}, "of_which_Kumagai_Oba_correction_eV": 0.092}, {"method": "HSE06", "charge": 0, "stable_for_fermi_levels_eV": [0.0, 0.61], "net_spin_μB": 1, "structure": "One Mg lies on a 5-fold site of Zn, with 5 O at 1.95 to 2.10 Å. One Zn lies on a 5-fold site of Ga, with 4 O at 1.94 to 1.99 Å. Those two atoms are 3.29 Å apart. Its largest moments, in μB, are 0.78 on O.", "energy_eV": {"HSE06": 1860.153}, "of_which_Kumagai_Oba_correction_eV": 0, "nearest_atoms": ["Mg 0.00 -1.00 -1.31", "Zn 0.00 1.00 1.31", "O 0.02 1.01 3.24", "O 1.74 -1.85 -1.06", "O 1.63 1.94 0.70", "O -1.74 -1.92 -1.16", "O -1.63 2.02 0.83", "O 0.07 -0.92 0.79", "O -0.03 -0.91 -3.31", "O 0.09 1.03 -1.23"], "next_state_found": {"method": "HSE06", "higher_by_eV": {"HSE06": 0.04}, "net_spin_μB": 1, "structure": "One Mg lies on a 5-fold site of Zn, with 5 O at 1.97 to 2.14 Å. One Zn lies on a 5-fold site of Ga, with 5 O at 1.97 to 2.26 Å. Those two atoms are 3.12 Å apart. Its largest moments, in μB, are 0.85 on O."}}, {"method": "HSE06", "charge": -1, "stable_for_fermi_levels_eV": [0.61, 2.98], "net_spin_μB": 0, "structure": "One Mg lies on a 5-fold site of Zn, with 5 O at 1.95 to 2.14 Å. One Zn lies on a 5-fold site of Ga, with 5 O at 1.98 to 2.34 Å. Those two atoms are 3.13 Å apart.", "energy_eV": {"HSE06": 1860.767}, "of_which_Kumagai_Oba_correction_eV": 0.176, "nearest_atoms": ["Mg -0.01 -0.96 -1.24", "Zn 0.01 0.96 1.24", "O 0.05 0.98 -1.10", "O 1.72 -1.89 -1.00", "O 1.69 1.93 0.84", "O -1.68 2.00 0.95", "O -1.75 -1.95 -1.10", "O 0.06 -1.02 0.90", "O 0.00 0.96 3.26", "O -0.04 -1.00 -3.26"], "next_state_found": {"method": "HSE06", "higher_by_eV": {"HSE06": 0.06}, "net_spin_μB": 0, "structure": "One Zn lies on a 5-fold site of Ga, with 5 O at 1.97 to 2.33 Å. One Mg lies on a 5-fold site of Zn, with 5 O at 1.95 to 2.23 Å. Those two atoms are 3.31 Å apart."}}], "search": {"charges_tried": [-3, -2, -1, 0, 1, 2], "r2SCAN_relaxations_in_the_small_cell": 193, "r2SCAN_relaxations_in_the_main_cell": 21, "HSE06_relaxations": 19}, "host_crystal": {"lattice": "relaxed in r²SCAN", "primitive_cell_Å": ["6.6339 0.0247 0.0277", "-1.6478 2.8541 0.0000", "1.6985 0.9806 8.6079"], "atoms_Å": ["Ga 1.6543 2.8578 0.0470", "In 1.6927 2.8800 5.5759", "Ga 0.0327 1.9216 2.4968", "O 1.6350 2.8467 2.2002", "O 0.0520 1.9327 0.3436", "O 6.6606 1.9428 4.4664", "O 5.0066 0.9878 6.7130", "Zn 1.6929 0.9774 8.5639", "In 5.0097 2.8923 5.5897", "Zn 3.3403 1.9285 2.5878", "O 5.0529 2.9173 2.3209", "O 3.2680 1.8868 0.2505", "O 3.3670 1.9440 4.5695", "O 1.6662 0.9620 6.5822"], "static_permittivity_in_r2SCAN_xx_yy_zz": [9.2, 9.1, 17.2], "supercells": {"small": {"atoms": 84, "nearest_image_Å": 9.9}, "main": {"atoms": 168, "nearest_image_Å": 13.2, "matrix": [[-2, -3, 1], [0, 3, -1], [-1, -3, -1]], "k_point": [0.147, 0.187, -0.292]}, "large": {"atoms": 336, "nearest_image_Å": 17.3}}}, "run_times": ["search of many r²SCAN relaxations, four at a time, in the small cell, 8 runs (84 atoms): 383 to 1,251 s each on 16 vCPUs (AMD EPYC, Intel Xeon).", "r²SCAN relaxation, in the main cell, 22 runs: 64 to 290 s each on 8 vCPUs (AMD EPYC, Intel Xeon).", "HSE06 band edges, in the primitive cell (14 atoms): 20 s on 32 vCPUs (AMD EPYC).", "r²SCAN band edges, in the primitive cell, 2 runs (14 atoms): 8 to 75 s each on 32 vCPUs (AMD EPYC).", "HSE06 relaxation, in the main cell, 20 runs: 7 to 31 s each on one H100.", "r²SCAN relaxation, in the large cell: 64 s on 32 vCPUs (AMD EPYC).", "r²SCAN relaxation, in the large cell, 3 runs: 6 to 11 s each on one H100.", "PBE0 relaxation, in the main cell, 5 runs: 7 to 16 s each on one H100.", "PBE0 band edges, in the primitive cell (14 atoms): 19 s on 32 vCPUs (AMD EPYC)."]}